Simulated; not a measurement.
{"formula": "Ba3Ag4Bi4", "space_group": "Immm", "property": "electric field gradients and quadrupole couplings", "method": {"name": "r²SCAN+rVV10", "program": "dft", "known_error": "In our tests on 74 crystals, 83 quadrupole couplings of various elements lay typically 10% from the measured ones, and within 25% four times in five, though small ones can be far off."}, "notes": ["The gradients are for atoms at rest. Vzz is the tensor's principal value of largest size. A coupling is the size of eQVzz/h, for the isotope's tabulated quadrupole moment Q (Stone, IAEA, INDC(NDS)-0833, 2021, and for Bi arXiv:2503.19488). A site's number counts its element's sites in the structure's order. The gradients are calculated with harder PAW data than usual, which can change the gradients at elements other than Bi by about a tenth.", "Spin–orbit coupling is left out, which can move the gradients at and beside Bi. In our tests it moved some heavy elements' by next to nothing, and Bi's in Bi₂Se₃ by over half."], "caution": "Some of these results are doubtful; see the notes after them.", "structure": {"cell": {"a": 5.152, "b": 7.645, "c": 16.569}, "sites": [["Ba", "2a", 0, 0, 0], ["Ba", "4j", 0.5, 0, 0.3668], ["Ag", "8l", 0, 0.315, 0.3317], ["Bi", "4h", 0, 0.1976, 0.5], ["Bi", "4i", 0, 0, 0.218]], "relaxed_in": "r²SCAN+rVV10", "starting_structure": "a calculated one, made by putting other elements into a structure from the Materials Project or the Crystallography Open Database and relaxing it with the learned potential PET-OMat"}, "values": {"sites": {"Ba1": {"Vzz_1e21_V_per_m2": -1.9, "asymmetry": 0.97, "isotope": "137Ba", "quadrupole_coupling_size_MHz": 10.9, "highest_NQR_line_MHz": 6.23}, "Ba2": {"Vzz_1e21_V_per_m2": 3.27, "asymmetry": 0.99, "isotope": "137Ba", "quadrupole_coupling_size_MHz": 18.6, "highest_NQR_line_MHz": 10.7}, "Ag": {"Vzz_1e21_V_per_m2": 2.09, "asymmetry": 0.73}, "Bi1": {"Vzz_1e21_V_per_m2": 74.0, "asymmetry": 0.84, "Vzz_axis": "along b (towards a neighbouring Bi)", "isotope": "209Bi", "quadrupole_coupling_size_MHz": 755, "highest_NQR_line_MHz": 118}, "Bi2": {"Vzz_1e21_V_per_m2": -40.5, "asymmetry": 0.13, "Vzz_axis": "along c", "isotope": "209Bi", "quadrupole_coupling_size_MHz": 413, "highest_NQR_line_MHz": 68.8}}}, "ground_state": {"method": "r²SCAN+rVV10", "program": "dft", "energy_above_hull_meV_per_atom": 17, "magnetic_order": "none"}, "notes_on_the_results": {"notes": ["By Löwdin's projections, Bi1's p orbital along the axis of Vzz holds 0.98 electrons, and the two across it 1.36 each on average; Bi2's p orbital along the axis of Vzz holds 1.36 electrons, and the two across it 1.26 each on average. These counts move charge from anions to cations, so they compare only between sites with like neighbours, and to about 0.03 electron. In our tests such counts followed large changes of a gradient, but not always those of about 10%.", "At Ba1, Ba2 and Ag, a coarser mesh of k-points may change the gradient by up to a quarter, or by 0.04 × 10²¹ V/m² where it is small.", "Where the asymmetry is near 1, Vzz's sign and axis say little."]}, "run_times": {"this_property": ["r²SCAN+rVV10 single point with electric field gradients, 2 runs (11 atoms, 800 eV cutoff): 42 s (320 k-points) and 66 s (648 k-points) on 16 vCPUs (AMD EPYC).", "r²SCAN+rVV10 single point (11 atoms, 320 k-points): 21 s on 16 vCPUs (AMD EPYC).", "Together these used 34 vCPU-minutes."]}}